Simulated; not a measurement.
{"what": "Modifying a surface, as before an etch: OH replaced by Cl, on a rearranged form of amorphous Al₂O₃ with OH", "coverage": "4 exchanges in the cell, which is 3.6 per nm²", "series": "The coverage changes, through 1, 2, 4 and 6 in the cell.", "method": "Plane-wave PAW DFT in our DFT code, with a smooth cutoff centred on 570 eV, a Γ-centred 2×2 mesh, a dipole correction, and Gaussian smearing of 0.02 eV, extrapolated to zero. Slabs and gases were relaxed in r²SCAN+rVV10. RPBE, rev-vdW-DF2 and HSE06 are single points on the r²SCAN+rVV10 structures and lattice, and of those only rev-vdW-DF2 has dispersion. The cell keeps the untreated lattice, so a modified layer can be strained. Energies have no zero-point, thermal or spin–orbit terms, and none is a barrier. Each slab's energy had a search for lower electronic states, spin-polarised ones included (a lighter one in HSE06). Each gas is the lowest of a few shapes, in each functional's own lowest spin, which needn't be the measured ground state.", "starting_surface": "Al₃₆H₁₄O₆₁, over 110.9 Å². The slab was cut from a glass that the learned potential PET-MAD-S 1.6 quenched from the melt, and that r²SCAN+rVV10 relaxed to zero stress. Its lower part is held, and carries three split water molecules. That potential placed the water, and annealed the slab, and r²SCAN+rVV10 then chose among several forms. This is one patch of 1.1 nm² of one glass, whose sites differ from each other and from other patches'. All that, and any count in its name, describes the surface as it was first made. A further search with nothing added, on learned potentials and then in DFT, found a rearranged form, which is the start here. Its energy against the first, in eV a cell, is -0.96 in r²SCAN+rVV10, -0.97 in RPBE and -1.06 in rev-vdW-DF2. Back bonds broken: 7 Al–O. New ones: 8 Al–O. It has 2 fewer OH and 1 more H₂O. Some H has gone into the slab, down to 3.5 Å under the first form's top cation. Atoms other than H, N, O, S and halogens that lie over 1.2 Å from the first places that they best match: 1 Al (up to 1.3 Å). A real surface needn't have this form.", "search": "Basin hopping with short anneals, on the learned potentials PET-MAD-XS and PET-MAD-S (1.6), which have no spin, tried 5,062 structures, with the added atoms on the surface, in its bonds and beneath it. From the lowest, 200 more were tried on another learned potential. The lowest from a search that began on the surface as it was first made was a start and a candidate too. The lowest structures with other added elements were also tried here, first on a learned potential. The structure shown was missed by this coverage's own search, and made from the lowest with another element in the added one's place. The surface's own atoms could move, but none was added or lost beyond the exchange, which fixes only the net composition. A structure didn't count if a molecule had come off (but for a hydride that hydrogen bonds hold), if two like added atoms had bonded, if one lay among the held atoms, or if it stood over 6 Å above the starting top. DFT calculated 21 of them and relaxed 13, with PET-MAD-S choosing the optimiser's steps. The lowest in this cell needn't be the real surface's form, nor one that it can reach.", "known_errors": "This surface's values haven't been checked against measurements. On elemental metals, r²SCAN+rVV10 overbound 14 measured adatoms by a mean 12% of their bonds (0.41 eV), and RPBE erred by 5%. Against nine measured enthalpies of reactions among main-group gases, the bare electronic energies were off by a mean 2% (0.16 eV) in r²SCAN+rVV10, 8% in RPBE, 5% in rev-vdW-DF2 and 2% in HSE06. Against four of tungsten's fluorides, which also lack spin–orbit coupling, r²SCAN+rVV10 overbound by a mean 7% (0.9 eV). Removal energies haven't been checked against measurements, and aren't etch rates. They can jump by several eV between coverages, with how well the hole heals. Of about 1,600 whose remaining atoms another calculation also reached, a fifth were over 10% lower with the rest in its lowest known form. RPBE's removal energies can be far below the others'. In one test each on Si, TiN and HfO₂, relaxing the slabs in RPBE at its own volume raised them by 1, 5 and 19% (up to 0.65 eV), which closed under a fifth of that difference. A second search, twice as hard and from another seed, ended over 0.05 eV a cell above or below the first in 3 of 78 plain overlayers, and in 33 of 76 rebuilt layers. Those 33 differed by a median 3% of the mean reaction energy (0.04 eV), and four by over 10%. On the same structures and one k-point, VASP differed from our DFT code by a mean 0.7% in both 173 reaction energies (0.01 eV) and 100 removal energies (0.03 eV). Lower structures can still have been missed. A rebuilt layer's shift of levels depends on the structure that its search ended in, which all the methods share. In 76 such layers a second search moved it by a mean 22% (0.24 eV) in r²SCAN+rVV10, and by up to 2 eV, with a change of sign. It moved 78 plain overlayers' shifts by a mean 4%, and seven of those by 0.05 to 0.5 eV.", "lowest_structure_in_r²SCAN+rVV10": "Back bonds broken in the cell, besides those of the atoms that were exchanged: 7. Added atoms that lie beneath a neighbour: 0. Atoms other than H, N, O, S and halogens that lie over 1.2 Å from the starting places that they best match: 1 Al (up to 1.3 Å). New bonds among the surface's own atoms: 7 Al–O. These changes count from the rearranged start. Of the back bonds of the surface as it was first made it breaks fewer (3), so some may only undo that rearrangement. New bonds to the starting surface's terminal groups aren't counted, though those can take part. The starting surface had 1 H₂O more.", "reaction_energies_eV (negative is downhill)": [{"reaction": "OH(surface) + HCl(g) → Cl(surface) + H₂O(g)", "mean_from_the_starting_surface": {"r²SCAN+rVV10": -0.14, "RPBE": -0.16, "rev-vdW-DF2": -0.09, "HSE06": -0.22}, "methods_on_its_sign": "they agree", "mean_from_2_to_4_in_the_cell": {"r²SCAN+rVV10": -0.06, "RPBE": -0.29, "rev-vdW-DF2": -0.1, "HSE06": -0.1}}, {"reaction": "OH(surface) + 1/2 Cl₂(g) → Cl(surface) + 1/2 O₂(g) + 1/2 H₂(g)", "mean_from_the_starting_surface": {"r²SCAN+rVV10": 1.38, "RPBE": 1.29, "rev-vdW-DF2": 1.48, "HSE06": 1.42}, "methods_on_its_sign": "they agree"}], "taking_off_an_atom": {"about": "The energy to take one atom of the surface into the gas, alone or with ligands from within 5 Å. PET-MAD-S ranked up to 12 unlike atoms that have enough within that reach, mostly with only their own and the nearest others, and DFT relaxed what the easiest of those left behind. That had no further search, so each value is an upper bound on its reaction's energy in this cell. A lone atom was taken from a modified site. Bonds and moves are net changes, since a like atom can drop into the hole. Only these products were tried.", "from_this_surface": [{"leaves_as": "AlCl₃(g)", "its_unpaired_electrons_in_r²SCAN+rVV10": 0, "energy_eV": {"r²SCAN+rVV10": 6.12, "RPBE": 4.68, "rev-vdW-DF2": 5.68, "HSE06": 5.43}, "methods_on_the_sign": "they agree", "bonds_cut": {"Al–O": 4, "Al–Cl": 2}, "net_bonds_gained_by_the_rest": {"Al–O": 1}, "its_ligands": "It had 1 of its 3 ligands, and took 2 from other atoms.", "atoms_tried": 5, "largest_move_of_the_rest_Å": 1.1, "with_the_rest_in_its_lowest_known_form": {"about": "Another calculation reached a lower structure of the remaining atoms, by taking AlCl₃ off the surface with OH replaced by Cl (4 in the cell), in another structure of that surface. Getting there from this one may take several hops, which weren't calculated.", "energy_eV": {"r²SCAN+rVV10": 5.48, "RPBE": 4.15, "rev-vdW-DF2": 5.1, "HSE06": 4.76}}}]}, "the_modified_layer": {"about": "All in r²SCAN+rVV10, as means over each group. For the surface's own atoms, two numbers are the values before and after the modification. Bonds are judged by distance. A back bond joins two of the starting surface's atoms, other than H and terminal groups, and counts as broken once it's 25% longer or another atom has gone into it. ICOHP (more negative for a stronger covalent bond, and not a bond energy) and the bond order ICOBI come from our DFT code's own, still provisional projection, and compare only between bonds of the same elements. Bader's charges are left out where their basins are in doubt. Löwdin's depend on the projection, and show only trends.", "added_atoms": [{"atoms": "4 Cl, bonded to 1 Al", "height_over_those_Å": 1.62, "Bader_charge_e": -0.83, "Löwdin_charge_e": -0.3, "Cl–Al": {"length_Å": 2.137, "ICOHP_eV": -7.23, "ICOBI": 0.83}}], "lowest_and_highest_added_atom_over_the_starting_top_Å": [-1.93, 0.2], "mean_distance_to_the_nearest_like_added_atom_Å": {"Cl": 4.43}, "the_surface's_atoms": [{"atoms": "4 Al, bonded to 1 Cl of the added atoms", "rise_Å": 0.18, "Bader_charge_e": [2.58, 2.56], "change_of_Löwdin_charge_e": -0.14, "back_bonds_an_atom": {"before": 3.8, "kept": 3.2, "broken": 0.2, "lost_in_the_exchange": 0.2, "new": {"O": 0.2}}, "kept_back_bonds": {"to": "O", "length_Å": [1.821, 1.849], "ICOHP_eV": [-5.59, -5.04], "ICOBI": [0.525, 0.478]}}], "broken_back_bonds_in_the_cell": 7}, "levels_eV": {"about": "The edges are the highest filled and lowest empty levels on the mesh, from the vacuum over the top face. The whole slab's are often states of its untreated back, so the upper half's take only levels with a third or more of their weight above about the starting slab's middle, and can jump by 1 eV or more as a level crosses that share. They are a thin slab's, which may be surface states, and aren't the bulk's ionisation energy or electron affinity.", "edges": {"r²SCAN+rVV10": {"before": {"whole_slab": [-5.89, -1.68], "upper_half": [-5.89, -1.68]}, "after": {"whole_slab": [-7.79, -3.94], "upper_half": [-7.79, -3.09]}}, "HSE06": {"before": {"whole_slab": [-6.72, -1.47], "upper_half": [-6.72, -1.47]}, "after": {"whole_slab": [-8.45, -3.75], "upper_half": [-8.45, -3.01]}}}, "rise_of_the_vacuum_level_over_the_held_atoms'_potential": {"r²SCAN+rVV10": 2.54, "RPBE": 2.48, "rev-vdW-DF2": 2.43, "HSE06": 2.57}}, "other_structures": {"others_that_r²SCAN+rVV10_relaxed_to_within_0.01_to_0.2_eV_a_cell": 2, "some_with_other_sites_or_bonds (which needn't be the next lowest)": [{"r²SCAN+rVV10_energy_above_this_one_eV_a_cell": 0.14, "added_atoms": "4 Cl bonded to 1 Al. Broken bonds of the surface's own: 7. New ones: 8."}, {"r²SCAN+rVV10_energy_above_this_one_eV_a_cell": 0.74, "added_atoms": "2 Cl bonded to 1 Al; 2 Cl bonded to 2 Al. Broken bonds of the surface's own: 0. New ones: 2."}]}, "structure": {"about": "Relaxed in r²SCAN+rVV10, in Cartesian Å, and without its 65 deepest atoms.", "cell": [[10.363, 0.0, 0.0], [-0.074, 10.699, 0.0], [0.0, 0.0, 31.0]], "added": ["Cl 6.94 5.74 13.88", "Cl 0.31 2.91 13.41", "Cl 8.37 9.55 13.38", "Cl 3.76 9.62 11.75"], "others": ["H 9.00 7.36 12.61", "H 2.10 3.35 12.00", "O 9.05 6.67 11.93", "Al 7.50 5.65 11.83", "O 7.63 1.80 11.81", "Al 9.38 2.51 11.74", "H 0.82 8.76 11.71", "Al 8.17 0.09 11.68", "H 0.61 5.16 11.55", "O 8.50 4.13 11.38", "O 2.73 3.61 11.31", "O 1.08 7.96 11.24", "O 9.74 0.73 11.16", "O 6.05 4.61 11.14", "O 6.52 7.04 10.85", "Al 6.84 3.08 10.81", "O 3.55 6.39 10.77", "O 6.73 10.01 10.74", "Al 2.81 8.01 10.70", "O 0.79 5.47 10.65", "O 5.28 2.00 10.47", "Al 9.96 6.97 10.38", "Al 5.25 5.91 10.30", "O 0.05 2.92 10.25", "Al 3.61 2.55 10.14", "Al 2.51 5.02 10.09", "O 8.86 8.59 10.00", "Al 7.10 8.41 9.96", "Al 5.74 0.44 9.87", "Al 0.48 1.23 9.79", "Al 9.28 4.15 9.63", "O 2.44 1.39 9.53", "O 0.94 10.22 9.49", "O 8.76 5.91 9.45", "O 7.79 3.09 9.24", "O 3.79 3.97 9.18", "O 2.82 8.53 8.98", "Al 10.09 9.16 8.91"]}, "run_times": ["r²SCAN+rVV10 relaxation of the starting surface in our DFT code, with other functionals' single points, 2 runs (111 atoms): 386 to 789 s each on 16 vCPUs (AMD EPYC, Intel Xeon).", "r²SCAN+rVV10 relaxations of a gas in our DFT code, with other functionals' single points, 6 runs (2 to 4 atoms): 29 to 800 s each on 8 vCPUs (AMD EPYC).", "r²SCAN+rVV10 relaxations with the treatment undone, in our DFT code (111 atoms): 409 s on 16 vCPUs (Intel Xeon).", "HSE06 single points in our DFT code, from r²SCAN+rVV10's states (111 atoms): 566 s on 32 vCPUs (Intel Xeon).", "basin hopping on the learned potentials PET-MAD-XS and PET-MAD-S (1.6), 2 runs (107 atoms): 1,308 to 1,768 s each on 16 vCPUs (AMD EPYC, Intel Xeon).", "random changes to structures, with no calculation: 8 s on 4 vCPUs (Intel Xeon).", "relaxations with a learned potential, and not DFT, 2 runs (107 atoms): 1 to 37 s each on one shared H100.", "r²SCAN+rVV10 relaxations of a coverage's candidates in our DFT code, with other functionals' single points, 2 runs (107 atoms): 503 to 1,934 s each on 16 vCPUs (AMD EPYC, Intel Xeon 6975P-C).", "r²SCAN+rVV10 relaxations of the surfaces that products leave behind, in our DFT code, with other functionals' single points (103 atoms): 674 s on 16 vCPUs (Intel Xeon).", "HSE06 single points in our DFT code, from r²SCAN+rVV10's states (107 atoms): 42 s on one H100."]}